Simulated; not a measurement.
{"formula": "TbPt4In", "space_group": "F-43m", "property": "surface energy and work function", "of": {"face": "(1 1 0)", "terminations": ["2 Pt, with TbPt2In at 1.34 Å beneath it as cut", "TbPt2In, with 2 Pt at 1.34 Å beneath it as cut"]}, "method": {"name": "r²SCAN on a slab", "program": "our DFT code", "known_error": "In our r²SCAN tests, work functions were 0.2 eV too low on average and up to 0.7 (37 faces of 16 crystals), and five elements' mean surface energies within 21% of measurement; compounds' are untested."}, "notes": ["The surface stress is rough: in our test on one face of a metal, it went from 0.8 to 1.9 N/m with the mesh and the thickness.", "The cut breaks 17.2 Pt–In (3.15 Å), 17.2 Tb–Pt (3.15 Å), 14.7 Pt–Pt (2.67 to 2.69 Å) and 4.9 Tb–In (3.29 Å) bonds per nm², for the two new faces together.", "The slab's two sides differ, so its energy and stress are their means, and any pair of numbers is in the order of the terminations.", "The slab is bare and stoichiometric. A learned potential (PET-OMat) chose its cut and starting positions, from which r²SCAN relaxed it, with its middle held. A reconstruction may have been missed, and no other thickness was tried.", "The values leave out spin–orbit coupling.", "The remaining notes are on the crystal's structure and ground state.", "Tb is calculated as trivalent, with its 4f electrons held in the core, so their moment and levels are left out. Its PAW file is pslibrary's, regenerated with an added f projector that was set by agreement with VASP.", "The ground state's values with spin–orbit coupling are our DFT code's without it, plus the changes that VASP finds in r²SCAN, since our DFT code can't add it with our PAW files that hold 4f electrons in the core."], "caution": "Some of these results are doubtful; see the notes after them.", "values": {"mean_surface_energy_J_per_m2": 1.36, "work_function_eV": [4.42, 3.81], "mean_tensile_surface_stress_averaged_over_directions_N_per_m": 1.2, "outer_atoms_move_out_from_slab_middle_A": [{"Pt": -0.2}, {"Pt": -0.44, "Tb": -0.26, "In": -0.07}]}, "structure": {"cell": {"a": 7.589}, "sites": [["Tb", "4a", 0, 0, 0], ["Pt", "16e", 0.6246, 0.6246, 0.6246], ["In", "4c", 0.25, 0.25, 0.25]], "relaxed_in": "r²SCAN", "starting_structure": "a calculated one from the Materials Project", "slab": {"atoms": 30, "thickness_A": 13.4, "surface_cell": {"a": 5.37, "b": 7.59, "gamma": 90.0}}}, "ground_state": {"method": "r²SCAN", "program": "our DFT code", "energy_above_hull_meV_per_atom": 45, "magnetic_order_without_4f_moments": "none"}, "notes_on_the_results": {"notes": ["Relaxing moves In atoms by up to 1.2 Å, so the values are of a face that has rearranged, and may no longer end as it was cut.", "Another cut of this face gives 1.37 J/m², as the mean of its two sides.", "Another cut of this face gives 1.41 J/m²."]}, "run_times": {"this_property": ["The learned potential PET-OMat, first guess at the structure, which DFT may not use (6 atoms): 7 s on 4 vCPUs (Intel Xeon).", "The learned potential PET-OMat, screening and relaxations of candidate slabs, 3 runs (at most 112 atoms): from 84 s (1 face) to 5.4 min (7 faces) on 16 vCPUs (AMD EPYC), summing to 8.6 min.", "Our DFT code, r²SCAN relaxation in a fixed cell, 6 runs (cell with vacuum): from 24 s (24 atoms, 49 k-points, 5 steps) to 3.3 min (60 atoms, 21 k-points, 6 steps) on 16 vCPUs (AMD EPYC), summing to 9.8 min.", "Our DFT code, r²SCAN single point, 9 runs: from 26 s (24 atoms, 121 k-points, cell with vacuum) to 3.6 min (60 atoms, 44 k-points, cell with vacuum) on 16 vCPUs (AMD EPYC), summing to 14 min.", "Our DFT code, r²SCAN single point, 2 runs (6 atoms): 74 s (1,815 k-points) and 2.6 min (2,200 k-points) on 4 vCPUs (AMD EPYC).", "Together these used 8.9 vCPU-hours.", "These runs were for 6 cuts of its faces together."]}}